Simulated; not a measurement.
{"formula": "Ti4Mn2N", "space_group": "Fd-3m", "property": "vacancy", "of": {"defect": "N vacancy", "charge": 0}, "method": {"name": "r²SCAN supercell, relaxed in a fixed cell", "program": "dft", "known_error": "In 25 pure metals the vacancy's energy was 0.3 eV from the measured one on average and up to 1.1 eV off; no alloy or metallic compound was checked, and of magnetic compounds only two oxides, whose O vacancies were 0.3 and 0.9 eV too high."}, "notes": ["It is in a ferrimagnetic supercell of 56 atoms that repeats every 8.1 Å.", "In the compound the chemical potential of N is at most its element's, and wherever it is lower, the vacancy costs less by as much.", "The remaining notes are on the crystal's structure and ground state.", "r²SCAN can give a metal moments that are too large, or that the real one lacks, and can choose the wrong order."], "values": {"formation_energy_with_its_atom_put_in_its_element_eV": 4.12, "the_same_with_no_atom_moved_eV": 4.36, "element_as": "N₂ molecules", "change_of_net_moment_muB": -1.5}, "structure": {"origin_choice": 2, "cell": {"a": 11.491}, "sites": [["Ti", "16c", 0, 0, 0], ["Ti", "48f", 0.4415, 0.125, 0.125], ["Mn", "32e", 0.2093, 0.2093, 0.2093], ["N", "16d", 0.5, 0.5, 0.5]], "relaxed_in": "r²SCAN", "starting_structure": "a guess, made by putting other elements into a known structure and scaling its cell"}, "ground_state": {"method": "r²SCAN", "program": "dft", "energy_above_hull_meV_per_atom": 34, "magnetic_order": "ferrimagnetic"}, "notes_on_the_results": {"notes": ["Relaxing moves the nearest atoms: 6 Ti by 0.08 Å outwards.", "A learned potential (PET-OMat) gave DFT its first guess, and found no other low minimum by pushing the atoms around this vacancy."]}, "run_times": {"this_property": ["The learned potential PET-OMat, relaxations of a supercell with a vacancy (55 atoms, 1 defect position): 41 s on 16 vCPUs (AMD EPYC).", "r²SCAN relaxation in a fixed cell, 2 runs (25 k-points, spin-polarised, 4 steps): 36 s (56 atoms) and 57 s (55 atoms) on 16 vCPUs.", "r²SCAN single point, 3 runs (spin-polarised): from 22 s (55 atoms, 25 k-points) to 8.8 min (28 atoms, 392 k-points) on 16 vCPUs, summing to 16 min.", "r²SCAN single point (28 atoms, 50 k-points, spin-polarised): 46 s on 4 vCPUs (Intel Xeon).", "Together these used 4.8 vCPU-hours.", "Its runs, timed or not, include those on the perfect crystal, but not any shared ones behind its element's energy."]}}